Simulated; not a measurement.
{"formula": "Zr5Ga2Sb", "space_group": "I4/mcm", "property": "orbital make-up of the electronic states", "method": {"name": "r²SCAN, with Löwdin's projections of the states", "program": "our DFT code", "known_error": "In our tests on 61 crystals, our DFT code and VASP agreed within 0.05 eV on a centre and 1 point on a share nine times in ten, but another choice of orbitals often changes a share by 10 to 60% of itself, and typically moves a centre by 0.1 eV, or by 0.3 for an early metal's d and 0.7 for a metal's p."}, "notes": ["Our DFT code projects the states on free atoms' orbitals, made orthogonal by Löwdin's method, and our own script averages over energy, so counts and shares are approximate.", "A shell's centre is the mean energy of the middle 80% of its filled states, over all its element's atoms, and its marks are the means around their 10% and 90% points. Its count includes its share of the bonds, so a formally empty shell has one too.", "Energies are from the Fermi level, and states are counted down to −17 eV. A shell may have gaps between its marks, so its centre is a mean and needn't be a level. Weight in a distant band can pull a mark far out, and the centre too.", "Densities of states are of both spins, and are converged to about 5%, except beside narrow peaks and in dips. Those at the Fermi level are averaged over about 0.1 eV, so beside a steep edge they take in its tail.", "The rest of the states lies in shells that aren't named, such as most elements' outer s, or in no orbital, as between the atoms. Most metals' empty p shells aren't projected on, so their neighbours' counts and shares take in part of that weight.", "These states are calculated without spin–orbit coupling, which would split Sb 5p."], "values": {"filled_shells": {"Zr 4d": {"electrons_per_atom": 3.1, "centre_eV": -1.38, "lower_mark_eV": -4.7, "upper_mark_eV": -0.2}, "Ga 4s": {"electrons_per_atom": 1.1, "centre_eV": -6.4, "lower_mark_eV": -7.7, "upper_mark_eV": -3.5}, "Ga 4p": {"electrons_per_atom": 2.4, "centre_eV": -1.98, "lower_mark_eV": -5.0, "upper_mark_eV": -0.6}, "Sb 5s": {"electrons_per_atom": 1.4, "centre_eV": -10.2, "lower_mark_eV": -10.4, "upper_mark_eV": -8.5}, "Sb 5p": {"electrons_per_atom": 3.6, "centre_eV": -3.55, "lower_mark_eV": -4.5, "upper_mark_eV": -1.8}}, "states_at_the_fermi_level_per_eV_per_atom": 0.95, "mean_states_per_eV_per_atom_in_ranges_from_the_fermi_level": {"−1.5 to 0 eV": 1.06, "−0.3 to 0 eV": 1.26, "0 to 0.3 eV": 0.81, "0 to 1.5 eV": 0.51}, "shares_at_the_fermi_level_percent": {"Zr 4d": 86, "Ga 4p": 7, "Sb 5p": 1, "the rest": 6}, "states_at_the_fermi_level_per_eV_per_atom_of_its_element": {"Zr 4d": 1.31, "Ga 4s": 0.019, "Ga 4p": 0.25, "Sb 5s": 0.011, "Sb 5p": 0.066}}, "structure": {"cell": {"a": 7.268, "c": 12.63}, "sites": [["Zr", "4c", 0, 0, 0], ["Zr", "16l", 0.1604, 0.6604, 0.1485], ["Ga", "8h", 0.3653, 0.8653, 0], ["Sb", "4a", 0, 0, 0.25]], "relaxed_in": "r²SCAN", "starting_structure": "a calculated one from the Alexandria database"}, "ground_state": {"method": "r²SCAN", "program": "our DFT code", "energy_above_hull_meV_per_atom": 25, "magnetic_order": "none"}, "notes_on_the_results": {"notes": ["Within 1.5 eV of the Fermi level the density of states, per eV and atom and averaged over about 0.1 eV, is highest (1.69) at −0.35 eV. It stays above half of that from −0.62 to +0.08 eV. Within 1.5 eV of the Fermi level it is lowest (0.21) at +1.05 eV."]}, "run_times": {"this_property": ["Our DFT code, r²SCAN single point with density of states (16 atoms, 6×6×6 k-mesh, 11×11×11 k-mesh for the density of states): 40 s on 16 vCPUs (Intel Xeon)."]}}